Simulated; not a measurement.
{"property": "core-level binding energies and their shifts (XPS)", "surface": "Si(100)-(2×1), with one F on each dimer atom", "species": "SiHMe3 (trimethylsilane), after a reaction on the surface. It is split into C3H9FSi (with F from the slab, with no bond to the surface) and H (bonded to the surface's Si). Within the adsorbate 1 Si–H bond opened. Within the slab 1 Si–F bond opened.", "structure_from": "r²SCAN+rVV10 in our DFT code relaxed it, after a search with a learned potential. That search was for the whole adsorbate and met this product on the way, so other products may lie lower, and the barrier to it wasn't calculated. In that functional it lies at -1.10 eV from the clean slab and the free adsorbate.", "series": ["Core levels of the products of the adsorption of trimethylsilyl compounds, Me3SiX, on Si(100)-(2×1), with one F on each dimer atom, changing the group X", "Core levels of the products of the adsorption of the methylsilanes on Si(100)-(2×1), with one F on each dimer atom, changing the number of methyl groups", "Core levels of the products of the adsorption of SiHMe3 on Si(100), changing how the surface is ended"], "slab": "The slab was cut from the bulk crystal, with 7 atomic layers and an H-capped back. The lowest 2 layers and their H are held. Here its cell has 57 Si, 26 H, 8 F and 3 C in all, on 1.18 nm², which makes 0.85 of the added species per nm².", "definition": "A binding energy is the energy that takes one electron out of that atom's core shell, with the other electrons relaxed and the nuclei held, as in the main line of an X-ray photoelectron spectrum (XPS). It counts from the clean face's vacuum level, with the substrate's own lines held where they are on the clean face, as spectra are aligned in practice. A measured spectrum counts from the sample's Fermi level, and so lies several eV lower, so it's the distances between the lines here, the substrate's included, that compare with one. A shift is this line less the other, so that a positive one is a higher binding energy. Its initial-state part is the change in the depth of the shell's Kohn–Sham level without a hole, and its final-state part is the rest, which is negative where the hole is better screened. Satellites, multiplets and vibrations are left out.", "method": "Plane-wave PAW DFT in VASP 6.6.1, in r²SCAN, HSE06 and PBEsol, all on that one structure, with a cutoff of 450 eV, real-space projectors, Gaussian smearing of 0.05 eV, a shifted 2×2 mesh, and the Coulomb kernel cut off across the vacuum. The PAW files are Si_GW, H, F and C. Each energy is the difference of two self-consistent total energies, with and without the hole (ΔSCF). The hole is spherical and has no spin, and the rest of the core is frozen. The runs have no spin. The electron leaves the slab. Our own classical correction turns the thin slab, with a hole in every cell, into a thick solid with one hole. It treats the hole as a charge in a layered dielectric (after Komsa and Pasquarello, Phys. Rev. Lett. 110, 095505, 2013), whose permittivity is the slab's own answer to a field in r²SCAN. With a hole the bands' fillings are held, with few or no empty bands, so VASP's warnings of too few bands and of their order are expected. The energy is minimised until a step gains under 3 meV, or for at most 16 steps (twice, if those still gain over 30), in PBEsol from the ground state's orbitals, and then in each other functional from the last one's. That aims at the state which grows out of the ground state, though where the hole pulls an empty level down, electrons can drift into it. HSE06 took one point of that mesh, plus r²SCAN's change from there to the whole mesh. Charges are Bader's, from critic2, and count the hole's own. They're only a rough guide to a shift, since a hole makes its atom's basin swell, and the border between two atoms of one element moves easily. So a species' gain of Bader electrons overstates what the hole draws from the slab, most of all where its atom is bonded to the surface. A bond here is a distance within about 0.4 Å of the sum of two covalent radii. For H that is 0.3 Å, so a line's fragment may be named without an H that bridges to the surface.", "scale": "The calculation gives only differences, so each functional is made to match one measured line of each element, which no shift depends on: Si 2p3/2 at 107.1 eV in SiH4 gas (our estimate from the 107.3 eV that Ozaki et al., 2016 give for Si 2p, which we take for the doublet's centre); C 1s at 290.84 eV in CH4 gas (as given by Wang and Chong, 2025); F 1s at 694.31 eV in HF gas (as given by Beach, 1985).", "known_errors": "Our lab check was on bare and ended faces of Si, Ge, diamond and SiC, small organic molecules on Si and Ge, and bare III–V faces. r²SCAN missed 31 measured shifts between two lines of one element in one sample by 0.12 eV on average, or 25% of their mean size (HSE06 by 0.12 eV and PBEsol by 0.14 eV), and by 0.6 at most, and had the right sign in 24 of the 25 of 0.2 eV or more. It missed 6 distances between lines of unlike elements by 0.17 eV on average, or 0.06% (HSE06 by 0.16 eV and PBEsol by 0.24 eV), and by 0.3 at most. In a change of those from one species or surface to another it missed by 0.23 eV, or 25% of the changes' mean size. That met our own marks. It had no case like this one, with such a species on this sort of substrate, so these values' errors may be larger. On the molecules by which we chose the PAW files, r²SCAN's shifts differed on average from those of all-electron PySCF, whose whole core relaxes, by 0.18 eV for Si (7%; 6 molecules; 0.11 eV in the final-state part alone), 0.05 eV for C (1%; 10 molecules; 0.03 eV in the final-state part alone) and 0.03 eV for F (3%; 8 molecules; 0.01 eV in the final-state part alone). In tests on a few insulators and semiconductors, a line moved by 0.03 eV on average and 0.16 at most with the holes twice as far apart, at the same coverage (21 holes, in PBEsol); by 0.03 eV on average and 0.10 at most with a thicker slab (9 holes, in PBEsol); by 0.01 eV on average and 0.08 at most with a finer k-mesh (15 holes, in PBEsol); by 0.03 eV on average and 0.13 at most with a cutoff of 600 eV and exact projectors (9 holes, in r²SCAN). No shift of a surface species from a free molecule was checked against measurements, and such a one also has the error of the face's vacuum level. The lines are for this coverage, and include the field of the species in the other cells. In three PBEsol tests outside metals, a quarter of the coverage moved a line by 0.14 to 0.37 eV, or 14 to 27% of the species' change to the vacuum level. A line also depends on its structure: bonds 0.02 Å shorter moved one molecule's Hf 4f by 0.22 eV.", "substrate": {"about": "Its own lines are of a hole on one atom near the clean slab's middle, which is only 6 Å under its outermost atoms, moved by their initial-state shifts to the mean of that element's atoms there.", "binding_energy_eV": {"Si 2p3/2": {"r²SCAN": 105.54, "HSE06": 105.72, "PBEsol": 105.63}}, "standard_deviation_of_those_atoms'_levels_in_r²SCAN_eV": {"Si": 0.11}, "electronic_permittivity_in_the_slab's_middle_in_r²SCAN": 11.2, "change_of_the_vacuum_level_from_the_clean_face's_in_r²SCAN_eV": -0.99}, "lines": [{"line": "Si 2p3/2", "atom": "Si1", "which_is": "Si in C3H9Si, bonded to 3 C, and to F of the surface", "atoms_like_it_with_itself": 1, "bond_lengths_ang": {"C": [1.85, 1.85, 1.86], "surface F": [1.64]}, "height_over_the_clean_face's_outermost_heavy_atom_ang": 2.1, "binding_energy_eV": {"r²SCAN": 107.09, "HSE06": 107.15, "PBEsol": 107.0}, "shifts": [{"from": "the substrate's own line", "eV": {"r²SCAN": 1.55, "HSE06": 1.43, "PBEsol": 1.36}, "initial-state_part_in_r²SCAN_eV": -0.73, "final-state_part_in_r²SCAN_eV": 2.28}, {"from": "free SiHMe3's Si bonded to H and 3 C", "eV": {"r²SCAN": 1.12, "HSE06": 1.16, "PBEsol": 1.0}, "initial-state_part_in_r²SCAN_eV": 1.99, "final-state_part_in_r²SCAN_eV": -0.87}], "in_r²SCAN": {"bader_charge_without_and_with_the_hole_e": [2.91, 2.17], "species'_gain_of_bader_electrons_with_the_hole": 0.15, "correction_for_the_hole's_images_already_included_eV": 3.33}}, {"line": "C 1s", "atom": "C2", "which_is": "C in C3H9Si, bonded to 3 H and Si", "atoms_like_it_with_itself": 3, "bond_lengths_ang": {"H": [1.09, 1.09, 1.09], "Si": [1.85]}, "height_over_the_clean_face's_outermost_heavy_atom_ang": 2.8, "binding_energy_eV": {"r²SCAN": 290.01, "HSE06": 290.07, "PBEsol": 290.02}, "shifts": [{"from": "free SiHMe3's C bonded to 3 H and Si", "eV": {"r²SCAN": 0.09, "HSE06": 0.13, "PBEsol": 0.04}, "initial-state_part_in_r²SCAN_eV": 1.04, "final-state_part_in_r²SCAN_eV": -0.95}], "in_r²SCAN": {"bader_charge_without_and_with_the_hole_e": [-0.73, -1.4], "species'_gain_of_bader_electrons_with_the_hole": 0.06, "range_of_the_like_atoms'_initial-state_shifts_from_this_one_eV": [-0.06, 0.11], "correction_for_the_hole's_images_already_included_eV": 3.41}}, {"line": "F 1s", "atom": "F3", "which_is": "surface F bonded to Si of the species", "atoms_like_it_with_itself": 1, "bond_lengths_ang": {"species Si": [1.64]}, "height_over_the_clean_face's_outermost_heavy_atom_ang": 0.5, "binding_energy_eV": {"r²SCAN": 691.64, "HSE06": 691.57, "PBEsol": 691.52}, "in_r²SCAN": {"bader_charge_without_and_with_the_hole_e": [-0.88, -0.07], "correction_for_the_hole's_images_already_included_eV": 3.05}}, {"line": "Si 2p3/2", "atom": "Si4", "which_is": "surface Si bonded to H and 3 Si", "atoms_like_it_with_itself": 1, "bond_lengths_ang": {"H": [1.49], "Si": [2.35, 2.36, 2.41]}, "height_over_the_clean_face's_outermost_heavy_atom_ang": -1.5, "binding_energy_eV": {"r²SCAN": 105.7, "HSE06": 105.87, "PBEsol": 105.75}, "shifts": [{"from": "the substrate's own line", "eV": {"r²SCAN": 0.16, "HSE06": 0.15, "PBEsol": 0.11}, "initial-state_part_in_r²SCAN_eV": -0.11, "final-state_part_in_r²SCAN_eV": 0.27}], "in_r²SCAN": {"bader_charge_without_and_with_the_hole_e": [0.74, -0.68], "correction_for_the_hole's_images_already_included_eV": 2.46}}], "agreement_of_the_functionals": {"shifts_whose_sign_they_agree_on": 3, "shifts_whose_sign_they_disagree_on": 0, "other_shifts_within_0.1_eV_of_zero_in_one_or_more": 1, "their_mean_span": "0.12 eV, or 17% of the shifts' mean size"}, "clean_face's_top_atoms'_binding_energies_in_r²SCAN_eV": ["F bonded to Si, 0.0 Å deep: 691.65", "Si bonded to F and 3 Si, 1.5 Å deep: 106.64", "Si bonded to 4 Si, 2.7 Å deep: 105.44"], "structure": {"about": "In Å, with z along the outward normal. The atoms with lines are numbered, and the rest of the species and the slab's nearest atoms follow.", "cell_ang": [[10.872, 0.0, 0.0], [0.0, 10.872, 0.0], [0.0, 0.0, 25.0]], "atoms": ["Si1 0.00 0.00 0.00", "C2 -1.63 -0.62 0.63", "F3 -0.18 0.20 -1.62", "Si4 0.25 2.57 -3.59", "H -2.43 0.09 0.45", "H -1.57 -0.80 1.71", "H -1.90 -1.57 0.15", "C 0.42 1.69 0.65", "H -0.38 2.41 0.44", "H 1.34 2.06 0.20", "H 0.56 1.66 1.73", "C 1.36 -1.22 0.29", "H 2.32 -0.85 -0.08", "H 1.47 -1.40 1.37", "H 1.15 -2.18 -0.18", "H -0.10 2.98 -2.21", "Si 1.16 4.35 -4.84", "Si -1.54 1.63 -4.80", "Si 1.97 0.88 -3.62", "F 2.51 0.53 -2.15", "F -0.44 -2.45 -2.15", "F -2.97 0.21 -2.14", "Si -0.78 -1.90 -3.62", "Si -2.48 -0.17 -3.62", "Si -0.26 0.33 -6.28", "Si 2.46 3.07 -6.32", "Si 1.04 -0.96 -4.78"]}, "run_times": ["the ground state of a slab in VASP, in PBEsol and then r²SCAN, with its answer to a field (94 atoms): 395 s on 16 vCPUs (Intel Xeon).", "the ground state of a slab in VASP, in PBEsol and then r²SCAN and then HSE06 (94 atoms): 445 s on 16 vCPUs (AMD EPYC).", "a core hole of a slab in VASP, in PBEsol and then r²SCAN, 4 runs (94 atoms): 260 to 322 s each on 16 vCPUs (AMD EPYC, Intel Xeon).", "a core hole of a slab in VASP, in PBEsol and then r²SCAN and then HSE06, 4 runs (94 atoms): 372 to 550 s each on 16 vCPUs (AMD EPYC, Intel Xeon)."]}